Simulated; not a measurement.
{"property": "binding of a point defect to a dislocation", "host": "AlN", "host_structure": "wurtzite", "dislocation": "threading mixed (a+c) dislocation", "burgers_vector": "1/3⟨11-23⟩, 5.87 Å long", "line": "[0001]", "glide_plane": "{1-100}", "form": "a bonding that the learned potential proposed, split or spread over 8 Å", "defect": "Al vacancy", "series": ["Substitutes for Al, and its vacancy, at the threading mixed (a+c) dislocation in AlN, by defect", "Al vacancy at the dislocations of AlN, by dislocation"], "definition": "The defect's energy in the perfect crystal less that at its best place found at the core, each over the same cell without it, so that a positive value means attraction. The defect is defined by the atoms added and removed, and may take any shape. The main value has the Fermi level at the middle of each method's own gap, and on each side the charge that HSE06 makes stable there, among those found. The cores' own bands keep their filling.", "cell": "A periodic cell of 672 atoms, 10.0 Å long along the line, has two straight dislocations of opposite sign. Each lies 17 Å from the nearest other, and the cell was strained to cancel its mean stress, except along the line. One dislocation takes the defect.", "method": "Plane-wave PAW DFT in our DFT code, at 0 K, with no vibrations or spin–orbit coupling. Every run has a cutoff of 330 eV (the middle of its fade, and below the program's default for many elements) and Gaussian smearing of 0.01 eV. r²SCAN relaxed the structures, at its own lattice. The values in HSE06 and a dielectric-dependent r²SCAN hybrid (23.6% exact exchange, which is 1/ε∞ in r²SCAN) are single points on those. Each supercell's energy follows our DFT code's search for lower electronic states, magnetic ones included. The reference is a perfect supercell of 672 atoms with the same length along the line. Forces are under 0.02 eV/Å, at the k-point (¼, ¼, ¼). Charged cells have Kumagai and Oba's correction, with r²SCAN's static permittivity (a mean of 8.2), and the two cells are aligned by the potential at the atoms farthest from the cores. A charge counts only where our own test finds its carriers bound to the defect, and not spread through the cell or along a core. A carrier that only a hybrid's own relaxation would trap is missed.", "search": "At the core the learned potential PET-MAD made 65 relaxations, from unlike sites and from random leaps. At each charge of the main search another learned potential relaxed 45 starts. In 184 more in all, a neighbour had filled the vacancy. DFT relaxed 46 structures: the lowest of those and some sites picked for their strain or bonding, and at other charges its own lowest and some with a bond opened. The perfect crystal was searched likewise, with 12 in DFT.", "known_errors": "This kind of calculation missed its small check against measurements. In Si, r²SCAN binds neutral O 44% and neutral B 90% more strongly than measured, and neutral Au 53% more weakly, though measurements average over sites. A weaker check of sites, mostly against images of nitride alloys, passed with 9 of 10: in eight cases in GaN, AlN and diamond (four from one experiment) r²SCAN puts the solute on the observed side of the core, as its size alone would, and in GaN it picks the dislocation that gathers more Al, but not the one that gathers more Mg. Binding energies in other hosts, and the charge levels, are unchecked. In 15 repeats, a cell with 1.8 times the atoms changed r²SCAN's binding by 0.025 eV (3%) on average, and by up to 0.08 eV (20%) for a charged dopant in GaAs. In 5, a longer line changed it by 0.016 eV (1%) on average. In 29 random cases, two searches from different seeds, one twice as wide and neither with exchanges of atoms, gave main values within 0.05 eV in 25. For a vacancy and an interstitial in SiC they differed by 0.6 and 0.7 eV (19 and 66%). In 6 cases the energy at some charge differed by over 0.1 eV, so the other charges and the levels are less sure. On 67 bindings in 14 semiconductors, r²SCAN in VASP differed by 0.024 eV (2%) on average, and at most by 0.18 eV (43%), for Cu in InP. That leaves out five in which VASP ended in another spin state, and those in which it gave no value. In 58 tests of r²SCAN, PBEsol and RPBE on small cells, these settings gave forces within 0.5% of those at 600 eV with the default cores.", "doubts": ["Some of these results are doubtful; see the notes after them."], "charge": {"at_the_core": -1, "in_the_perfect_crystal": -2}, "binding_energy_eV": {"r²SCAN": 5.62, "HSE06": 6.06, "dielectric-dependent r²SCAN hybrid": 5.85}, "by_charge": {"+3": {"r²SCAN at the core": "leaves holes in a band", "r²SCAN in the perfect crystal": "1 N + 3 Al at 2.02–2.40 Å from the defect's middle, 0.0 μB"}, "+2": {"r²SCAN at the core": "3 N + 1 Al at 1.48–2.08 Å from the defect's middle, 1.0 μB, but not stable while the clean core is neutral, so the core itself may hold these carriers", "r²SCAN in the perfect crystal": "3 Al + 1 N at 2.01–2.06 Å from the defect's middle, 1.0 μB, and metastable, as freeing carriers to a band gains 0.62 eV"}, "+1": {"r²SCAN at the core": "3 N at 1.46–1.91 Å from the defect's middle, 0.0 μB", "r²SCAN in the perfect crystal": "4 N at 2.14–2.15 Å from the defect's middle, 0.0 μB", "binding_eV": {"r²SCAN": 6.97, "HSE06": 7.35}}, "0": {"r²SCAN at the core": "2 N + 1 Al at 1.19–2.05 Å from the defect's middle, 1.0 μB", "r²SCAN in the perfect crystal": "4 N at 2.07–2.10 Å from the defect's middle, 3.0 μB", "binding_eV": {"r²SCAN": 6.07, "HSE06": 6.32}}, "−1": {"r²SCAN at the core": "2 N + 1 Al at 1.14–1.94 Å from the defect's middle, 0.0 μB", "r²SCAN in the perfect crystal": "4 N at 2.07–2.12 Å from the defect's middle, 2.0 μB", "binding_eV": {"r²SCAN": 6.18, "HSE06": 6.51}}, "−2": {"r²SCAN at the core": "3 N at 1.71–2.00 Å from the defect's middle, 1.0 μB", "r²SCAN in the perfect crystal": "4 N at 2.10 Å from the defect's middle, 1.0 μB", "binding_eV": {"r²SCAN": 4.88}}, "−3": {"r²SCAN at the core": "2 N at 1.69–2.06 Å from the defect's middle, 0.0 μB", "r²SCAN in the perfect crystal": "4 N at 2.14–2.17 Å from the defect's middle, 0.0 μB", "binding_eV": {"r²SCAN": 4.53, "HSE06": 4.49}}}, "charge_levels": {"about": "Transitions between the charges that count, in eV above the perfect crystal's valence edge, so with no shallow, hydrogen-like ones. HSE06 has only the charges that r²SCAN makes stable in or near its gap, at the core or in the crystal. The core's are given only within the window in which the clean core stays neutral, as judged by the clean array's bands and by opening or forming a bond to trap two carriers, with like trials of one. Here it's narrowed by a deeper trap, which separate runs found by relaxing a guest's charged form without the guest.", "r²SCAN": {"crystal's_gap": 4.91, "in_the_perfect_crystal": {"+3/+1": 0.05, "+1/0": 0.36, "0/−1": 1.51, "−1/−2": 1.9, "−2/−3": 2.48}, "window": [0.9, 3.23], "at_the_core": {"+1/0": 1.26, "0/−1": 1.4, "−1/−3": 3.01}, "binding_eV_with_the_Fermi_level_at_the_window's_ends": [6.43, 4.53]}, "HSE06": {"crystal's_gap": 5.59, "in_the_perfect_crystal": {"+3/+1": 0.89, "+1/0": 1.02, "0/−1": 2.05, "−1/−2": 2.35, "−2/−3": 2.93}, "window": [1.35, 3.78], "at_the_core": {"+1/−1": 1.96, "−1/−3": 3.65}, "binding_eV_with_the_Fermi_level_at_the_window's_ends": [7.03, 4.49]}}, "by_place": {"about": "r²SCAN's binding at each unlike place that it relaxed, with the charge −3 there and in the perfect crystal. It leaves out 4 where the defect didn't hold that charge or the other dislocation changed, which may be lower. A vacancy that hopped has no volume here.", "columns": ["x from the core's middle (Å)", "y", "the clean site's volume (% over the crystal's)", "nearest atoms", "binding (eV)"], "rows": [[0.0, 4.2, null, "2 N at 1.69–2.06 Å from the defect's middle", 4.53], [0.0, 4.2, 6.3, "2 N at 1.69–2.06 Å from the defect's middle", 4.53], [1.7, -2.9, 12.3, "3 N + 1 Al at 2.03–2.31 Å from the defect's middle"], [-0.1, -3.8, 15.1, "4 N + 2 Al at 2.18–2.72 Å from the defect's middle", 3.3], [-0.2, -3.8, 15.1, "1 Al + 3 N at 1.89–2.33 Å from the defect's middle", 2.38], [7.7, -8.6, -0.1, "4 N at 2.12–2.17 Å from the defect's middle", 0.2, "between the dislocations"]]}, "structures_in_r²SCAN": {"about": "Of the main states. Atoms are given in Å from the middle of the defect, with z along the line, and at the core y normal to {1-100}. The crystal's nearest neighbours are 1.89 Å apart.", "clean_core": {"period_ang": 4.98, "in_4.98_ang_of_line": {"rings_of_3_4_5_or_7_atoms": {"4": 2}, "atoms_without_their_four_usual_neighbours": {"Al bonded to 3 N": 2, "N bonded to 3 Al": 2}}, "shortest_and_longest_bonds_ang": {"Al–N": [1.78, 2.21]}, "least_and_greatest_bond_angle_deg": [82, 145]}, "at_the_core": {"ang_from_the_core's_middle": 4.1, "side": "the extra half-plane's (compressed)", "clean_site's_Voronoi_volume_percent_over_the_crystal's": 6.3, "clean_site's_neighbours": {"N": 3}, "electron's_potential_energy_at_the_clean_site_over_the_far_atoms'_eV": -0.55, "nearest_atoms": "2 N + 1 Al at 1.14–1.94 Å from the defect's middle", "ang_off_its_site": 0.34, "host_atoms_that_moved_over_0.3_bonds": 4, "moment_added_to_the_cell_muB": 0.0, "charge_correction_eV": 0.05, "atoms": ["N -0.42 0.39 0.98", "N -1.28 0.91 -0.21", "Al -0.62 -1.52 1.04", "Al 1.30 0.99 1.48", "N 1.20 1.10 -1.61", "Al -0.88 0.80 -2.19", "N 0.98 -2.30 0.36", "N 2.80 0.17 0.66", "Al -2.86 0.07 0.48", "N -2.39 -1.70 0.27", "Al 2.72 0.13 -1.22", "Al 0.95 -2.39 -1.55", "Al -1.50 1.12 2.44", "Al -1.41 2.78 -0.04", "Al 1.49 2.72 -0.73", "N -0.86 -2.33 -2.07", "Al 2.60 -1.64 1.01", "N 1.47 2.79 1.16", "Al -2.46 -1.63 -1.61"]}, "in_the_perfect_crystal": {"nearest_atoms": "4 N at 2.10 Å from the defect's middle", "ang_off_its_site": 0.0, "host_atoms_that_moved_over_0.3_bonds": 0, "moment_added_to_the_cell_muB": 1.0, "charge_correction_eV": 0.26, "atoms": ["N 0.00 0.00 2.10", "N 1.73 -1.00 -0.64", "N -1.73 -1.00 -0.64", "N 0.00 2.00 -0.64", "Al 1.54 -0.89 -2.44", "Al -1.54 -0.89 -2.44", "Al 0.00 1.77 -2.44", "Al 1.58 -0.91 2.43", "Al -1.58 -0.91 2.43", "Al 0.00 1.83 2.43", "Al -1.55 -2.67 -0.03", "Al 1.55 -2.67 -0.03", "Al 3.09 -0.01 -0.03", "Al -3.09 -0.01 -0.03", "Al 1.54 2.68 -0.03", "Al -1.54 2.68 -0.03", "N 0.00 0.00 -3.11"]}}, "notes_on_the_results": {"doubts": ["Atoms over two bonds from the defect moved by up to 0.5 Å, so the core has shifted or been rebuilt, and the value holds for one defect in each 10 Å of line."]}, "run_times": ["r²SCAN relaxation of the host alone in the dipole's cell, with a search for lower electronic states, in our DFT code (672 atoms): 486 s on 16 vCPUs (AMD EPYC).", "a search of a defect's sites and shapes, with the learned potential PET-MAD, 2 runs (672 atoms): 187 to 618 s each on 16 vCPUs (AMD EPYC).", "r²SCAN relaxation of the defect in the dipole's cell, with a search for lower electronic states, in our DFT code, 37 runs (671 atoms): 599 to 4,272 s each on 16 vCPUs (AMD EPYC, Intel Xeon).", "relaxations with a learned potential, and not DFT, 26 runs (671 atoms): 5 to 44 s each on one shared H100.", "r²SCAN relaxation of the defect in the dipole's cell, with a search for lower electronic states, in our DFT code, 9 runs (671 atoms): 25 to 162 s each on one H100.", "HSE06 single point of the defect in the dipole's cell, with a search for lower electronic states, in our DFT code (671 atoms): 50 s on one H100.", "HSE06 single point of the host alone in the dipole's cell, with a search for lower electronic states, in our DFT code (672 atoms): 36 s on one H200.", "HSE06 single point of the defect in the dipole's cell, with a search for lower electronic states, in our DFT code, 4 runs (671 atoms): 768 to 1,050 s each on 32 vCPUs (AMD EPYC).", "r²SCAN relaxation of carriers that the clean core traps, in the dipole's cell, with a search for lower electronic states, in our DFT code, 10 runs (672 atoms): 602 to 3,922 s each on 16 vCPUs (AMD EPYC, Intel Xeon).", "HSE06 single point of carriers that the clean core traps, in the dipole's cell, with a search for lower electronic states, in our DFT code, 2 runs (672 atoms): 37 to 50 s each on one H200.", "r²SCAN relaxation of the host after the guest has left, in the dipole's cell, with a search for lower electronic states, in our DFT code (672 atoms): 1,086 s on 16 vCPUs (Intel Xeon).", "HSE06 single point of carriers that the clean core traps, in the dipole's cell, with a search for lower electronic states, in our DFT code, 4 runs (672 atoms): 1,436 to 2,015 s each on 32 vCPUs (Intel Xeon).", "r²SCAN relaxation of the host after the guest has left, in the dipole's cell, with a search for lower electronic states, in our DFT code, 3 runs (672 atoms): 23 to 27 s each on one H100.", "dielectric-dependent r²SCAN hybrid single point of the defect in the dipole's cell, with a search for lower electronic states, in our DFT code (671 atoms): 53 s on one H100.", "dielectric-dependent r²SCAN hybrid single point of the host alone in the dipole's cell, with a search for lower electronic states, in our DFT code (672 atoms): 53 s on one H200.", "r²SCAN relaxation of the host alone in the perfect supercell, with a search for lower electronic states, in our DFT code (672 atoms): 371 s on 16 vCPUs (AMD EPYC).", "r²SCAN relaxation of the defect in the perfect supercell, with a search for lower electronic states, in our DFT code, 5 runs (671 atoms): 831 to 8,396 s each on 16 vCPUs (AMD EPYC, Intel Xeon).", "r²SCAN relaxation of the defect in the perfect supercell, with a search for lower electronic states, in our DFT code, 7 runs (671 atoms): 23 to 134 s each on one H100.", "HSE06 single point of the defect in the perfect supercell, with a search for lower electronic states, in our DFT code, 6 runs (671 atoms): 39 to 67 s each on one H100.", "HSE06 single point of the host alone in the perfect supercell, with a search for lower electronic states, in our DFT code (672 atoms): 45 s on one H200.", "dielectric-dependent r²SCAN hybrid single point of the defect in the perfect supercell, with a search for lower electronic states, in our DFT code (671 atoms): 60 s on one H100.", "dielectric-dependent r²SCAN hybrid single point of the host alone in the perfect supercell, with a search for lower electronic states, in our DFT code (672 atoms): 54 s on one H200."]}